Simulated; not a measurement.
{"formula": "ErCo4B4", "space_group": "P4_2/nmc", "property": "electric field gradients and quadrupole couplings", "method": {"name": "r²SCAN", "program": "our DFT code", "known_error": "In our tests on 74 crystals, none a known magnet or with a U, 83 quadrupole couplings lay typically 10% from the measured ones, but small ones can be far off, and in four salts with nearly degenerate d orbitals Fe's Mössbauer splittings were mostly 1.6 to 3 times too large."}, "notes": ["The gradients are for atoms at rest. Vzz is the tensor's principal value of largest size. A coupling is the size of eQVzz/h, for the isotope's tabulated quadrupole moment Q (Stone, IAEA, INDC(NDS)-0833, 2021).", "The gradients are those of the magnetic state, whose order, uneven filling of the orbitals or slight distortion can give a site a gradient or an asymmetry that the structure's symmetry forbids. Where it makes a site's atoms differ, the largest is given. An NQR line leaves out the hyperfine field of that order, which would split it.", "In our tests on five metals of lanthanides with 4f in the core, each relaxed in both codes, our DFT code's and VASP's gradients at atoms other than the lanthanide and Pt differed by up to a quarter, and small ones and their asymmetries by more.", "Any hyperfine field from the 4f moments of Er is left out.", "The remaining notes are on the crystal's structure and ground state.", "Er is calculated as trivalent, with its 4f electrons held in the core, so their moment and levels are left out. Its PAW file is pslibrary's, regenerated with an added f projector that was set by agreement with VASP.", "r²SCAN can give a metal moments that are too large, or that the real one lacks, and can choose the wrong order."], "caution": "Some of these results are doubtful; see the notes after them.", "structure": {"origin_choice": 2, "cell": {"a": 4.975, "c": 6.894}, "sites": [["Er", "2a", 0.75, 0.25, 0.75], ["Co", "8g", 0.25, 0.5043, 0.615], ["B", "8g", 0.25, 0.0742, 0.9098]], "relaxed_in": "r²SCAN", "starting_structure": "a calculated one from the Materials Project"}, "values": {"sites": {"Er": {"Vzz_1e21_V_per_m2": null}, "Co": {"Vzz_1e21_V_per_m2": -1.91, "asymmetry": 0.35, "isotope": "59Co", "quadrupole_coupling_size_MHz": 19.4, "highest_NQR_line_MHz": 4.11}, "B": {"Vzz_1e21_V_per_m2": -0.55, "asymmetry": 0.45, "Vzz_axis": "at 29° to its shortest bond (to B)", "isotope": "11B", "quadrupole_coupling_size_MHz": 0.544, "highest_NQR_line_MHz": 0.281}}}, "ground_state": {"method": "r²SCAN", "program": "our DFT code", "energy_above_hull_meV_per_atom": 0, "magnetic_order_without_4f_moments": "antiferromagnetic", "kind_of_order_is_decided_in_this_method": false}, "notes_on_the_results": {"notes": ["In 10²¹ V/m², Vzz comes out as −9.07 (asymmetry 0.00) at Er. That isn't given as a value, since the 4f electrons are frozen as a round shell, which leaves out their own gradient.", "By Löwdin's projections, B's p orbital along the axis of Vzz holds 0.94 electrons, and the two across it 0.90 each on average. These counts move charge from anions to cations, so they compare only between sites with like neighbours, and to about 0.03 electron. In our tests an imbalance of under 0.2 electron followed the gradient poorly.", "At Co, a coarser mesh of k-points may change the gradient by up to a quarter, or by 0.04 × 10²¹ V/m² where it is small.", "The remaining notes are on the crystal's structure and ground state.", "The magnetic order is undecided, since the lowest states are too close to rank with confidence.", "In its magnetic order, a distortion shifts atoms by up to 0.01 Å, which is averaged out in the structure that is given."]}, "run_times": {"this_property": ["Our DFT code, r²SCAN single point with electric field gradients, 2 runs (36 atoms, spin-polarised): 40 s (144 k-points) and 57 s (288 k-points) on 16 vCPUs (AMD EPYC).", "Our DFT code, r²SCAN single point (36 atoms, 256 k-points, spin-polarised): 83 s on 16 vCPUs (AMD EPYC).", "Together these used 48 vCPU-minutes."]}}